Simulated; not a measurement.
{"formula": "Ca2Ru3O8", "space_group": "C2/m", "property": "infrared spectrum", "method": {"name": "r²SCAN, from the harmonic vibrations at Γ and the Born charges, with those charges from Berry phases, and with the electronic permittivity in HSE06", "program": "dft", "known_error": "In our tests of r²SCAN on 200 measured infrared and Raman lines of 41 crystals, half of the frequencies were within 1.6% and nine in ten within 7%, soft ones worst, but no intensity was compared with a measurement; none of those tests was on a magnet."}, "notes": ["In our tests HSE06's electronic permittivity was 5% below the measured one in MnO, and 7 to 25% below PBEsol+U's in four oxides.", "By symmetry, the optical modes are 10Ag + 8Bg, seen in Raman spectra alone; and 7Au + 11Bu, seen in infrared spectra alone.", "Only a few kinds of bond are examined in naming a mode's motion, so it may also stretch others.", "The magnetic order has less symmetry than the atoms, and the modes are averaged over its domains, so any splitting that it causes is left out.", "The lines are at their harmonic, transverse frequencies. Stability away from Γ wasn't calculated. Intensities are areas, averaged over directions and for a mole of the formula as it's written. A relative one has the largest as 100, and is null where symmetry forbids the line. Brackets give the direction of the field that is absorbed. Only the main shares of the kinetic energy are given.", "The remaining notes are on the crystal's structure and ground state.", "r²SCAN can choose the wrong magnetic order, or give one to a crystal that really has none."], "caution": "The crystal's structure or ground state is in some doubt; see the notes after the results.", "values": {"infrared_active_lines": 18, "strongest_line_cm-1": 532, "its_intensity_km_per_mol": 2045, "total_intensity_km_per_mol": 12833, "highest_polar_longitudinal_frequency_cm-1": 708, "lines": [{"frequency_cm-1": 133, "symmetry": "Bg", "relative_intensity": null, "raman_active": true, "kinetic_energy": "Ru 74%"}, {"frequency_cm-1": 147, "symmetry": "Au (∥ b)", "relative_intensity": 0, "raman_active": false, "kinetic_energy": "Ru 60%, Ca 27%"}, {"frequency_cm-1": 168, "symmetry": "Bu (⊥ b)", "relative_intensity": 0, "raman_active": false, "kinetic_energy": "Ru 69%, O 20%"}, {"frequency_cm-1": 186, "symmetry": "Bg", "relative_intensity": null, "raman_active": true, "kinetic_energy": "Ru 80%, O 18%"}, {"frequency_cm-1": 194, "symmetry": "Bu (⊥ b)", "relative_intensity": 9, "raman_active": false, "kinetic_energy": "Ca 43%, Ru 42%"}, {"frequency_cm-1": 203, "symmetry": "Ag", "relative_intensity": null, "raman_active": true, "kinetic_energy": "Ca 87%"}, {"frequency_cm-1": 213, "symmetry": "Ag", "relative_intensity": null, "raman_active": true, "kinetic_energy": "Ca 89%"}, {"frequency_cm-1": 215, "symmetry": "Bu (⊥ b)", "relative_intensity": 36, "raman_active": false, "kinetic_energy": "Ru 52%, Ca 33%"}, {"frequency_cm-1": 216, "symmetry": "Au (∥ b)", "relative_intensity": 6, "raman_active": false, "kinetic_energy": "Ca 46%, Ru 44%"}, {"frequency_cm-1": 224, "symmetry": "Bu (⊥ b)", "relative_intensity": 27, "raman_active": false, "kinetic_energy": "O 48%, Ca 33%, Ru 19%"}, {"frequency_cm-1": 248, "symmetry": "Ag", "relative_intensity": null, "raman_active": true, "kinetic_energy": "O 87%"}, {"frequency_cm-1": 249, "symmetry": "Bg", "relative_intensity": null, "raman_active": true, "kinetic_energy": "Ca 68%, O 29%"}, {"frequency_cm-1": 289, "symmetry": "Bu (⊥ b)", "relative_intensity": 40, "raman_active": false, "kinetic_energy": "Ca 43%, O 43%"}, {"frequency_cm-1": 297, "symmetry": "Bg", "relative_intensity": null, "raman_active": true, "kinetic_energy": "O 69%, Ca 17%"}, {"frequency_cm-1": 334, "symmetry": "Au (∥ b)", "relative_intensity": 5, "raman_active": false, "kinetic_energy": "O 89%"}, {"frequency_cm-1": 342, "symmetry": "Bg", "relative_intensity": null, "raman_active": true, "kinetic_energy": "O 88%", "motion": "stretches Ru–O"}, {"frequency_cm-1": 356, "symmetry": "Ag", "relative_intensity": null, "raman_active": true, "kinetic_energy": "Ru 59%, O 31%"}, {"frequency_cm-1": 388, "symmetry": "Bu (⊥ b)", "relative_intensity": 37, "raman_active": false, "kinetic_energy": "O 73%, Ru 23%"}, {"frequency_cm-1": 395, "symmetry": "Ag", "relative_intensity": null, "raman_active": true, "kinetic_energy": "O 74%, Ru 26%"}, {"frequency_cm-1": 406, "symmetry": "Bg", "relative_intensity": null, "raman_active": true, "kinetic_energy": "O 95%", "motion": "stretches Ru–O"}, {"frequency_cm-1": 438, "symmetry": "Au (∥ b)", "relative_intensity": 79, "raman_active": false, "kinetic_energy": "O 92%", "motion": "stretches Ru–O"}, {"frequency_cm-1": 447, "symmetry": "Bu (⊥ b)", "relative_intensity": 21, "raman_active": false, "kinetic_energy": "O 88%", "motion": "stretches Ru–O"}, {"frequency_cm-1": 450, "symmetry": "Ag", "relative_intensity": null, "raman_active": true, "kinetic_energy": "O 99%", "motion": "stretches Ru–O"}, {"frequency_cm-1": 462, "symmetry": "Bu (⊥ b)", "relative_intensity": 54, "raman_active": false, "kinetic_energy": "O 96%", "motion": "stretches Ru–O"}, {"frequency_cm-1": 476, "symmetry": "Au (∥ b)", "relative_intensity": 67, "raman_active": false, "kinetic_energy": "O 84%, Ru 16%", "motion": "stretches Ru–O"}, {"frequency_cm-1": 521, "symmetry": "Ag", "relative_intensity": null, "raman_active": true, "kinetic_energy": "O 94%", "motion": "stretches Ru–O"}, {"frequency_cm-1": 524, "symmetry": "Bg", "relative_intensity": null, "raman_active": true, "kinetic_energy": "O 94%", "motion": "stretches Ru–O"}, {"frequency_cm-1": 532, "symmetry": "Bu (⊥ b)", "relative_intensity": 100, "raman_active": false, "kinetic_energy": "O 78%, Ru 22%", "motion": "stretches Ru–O"}, {"frequency_cm-1": 547, "symmetry": "Au (∥ b)", "relative_intensity": 40, "raman_active": false, "kinetic_energy": "O 95%", "motion": "stretches Ru–O"}, {"frequency_cm-1": 552, "symmetry": "Bg", "relative_intensity": null, "raman_active": true, "kinetic_energy": "O 93%", "motion": "stretches Ru–O"}, {"frequency_cm-1": 555, "symmetry": "Au (∥ b)", "relative_intensity": 51, "raman_active": false, "kinetic_energy": "O 91%", "motion": "stretches Ru–O"}, {"frequency_cm-1": 566, "symmetry": "Bu (⊥ b)", "relative_intensity": 8, "raman_active": false, "kinetic_energy": "O 88%", "motion": "stretches Ru–O"}, {"frequency_cm-1": 570, "symmetry": "Ag", "relative_intensity": null, "raman_active": true, "kinetic_energy": "O 99%", "motion": "stretches Ru–O"}, {"frequency_cm-1": 572, "symmetry": "Bu (⊥ b)", "relative_intensity": 47, "raman_active": false, "kinetic_energy": "O 87%", "motion": "stretches Ru–O"}, {"frequency_cm-1": 602, "symmetry": "Ag", "relative_intensity": null, "raman_active": true, "kinetic_energy": "O 99%", "motion": "stretches Ru–O"}, {"frequency_cm-1": 636, "symmetry": "Ag", "relative_intensity": null, "raman_active": true, "kinetic_energy": "O 99%", "motion": "stretches Ru–O"}]}, "structure": {"cell": {"a": 11.111, "b": 6.291, "c": 5.068, "beta": 110.21}, "sites": [["Ca", "4i", 0.2776, 0, 0.8402], ["Ru", "2a", 0, 0, 0], ["Ru", "4h", 0, 0.258, 0.5], ["O", "4i", 0.0982, 0, 0.4168], ["O", "4i", 0.4014, 0, 0.5588], ["O", "8j", 0.1086, 0.2183, 0.9]], "relaxed_in": "r²SCAN", "starting_structure": "a calculated one from the Open Quantum Materials Database"}, "ground_state": {"method": "r²SCAN", "program": "dft", "energy_above_hull_meV_per_atom": 35, "magnetic_order": "antiferromagnetic"}, "notes_on_the_results": {"notes": ["The Born charges, as means over directions and each element's atoms, are 2.72 for Ca, 4.14 for Ru and −2.23 for O. A line's dipole needn't follow from the mean Born charges, since their principal values run from 2.16 to 3.57 for Ca, from 1.32 to 6.12 for Ru and from −4.21 to −0.92 for O.", "The remaining notes are on the crystal's structure and ground state.", "The crystal's relaxation began in space group P1 with 13 atoms in the primitive cell, and ended within 0.03 Å of the higher symmetry of space group C2/m.", "Without a U, the gap in r²SCAN of a compound with moments on an open d shell can be several times too narrow.", "The ground state leaves out spin–orbit coupling, which is strong on Ru, and can change or remove the moments, and with them the order and any gap."]}, "run_times": {"this_property": ["r²SCAN finite-difference Γ-point phonons with their ground state (26 atoms, 140 k-points, spin-polarised): 1.8 h on 16 vCPUs (AMD EPYC).", "r²SCAN single point with Berry-phase polarisation, 40 runs (26 atoms, 192 k-points, spin-polarised): 5.0 to 12 min each on 16 vCPUs (AMD EPYC), summing to 4.6 h.", "HSE06 single point (26 atoms, 24 k-points, spin-polarised): 56 s on 16 vCPUs (AMD EPYC).", "HSE06 DFPT permittivity and Born charges with their ground state (26 atoms, 24 k-points, spin-polarised): 63 min on 32 vCPUs (AMD EPYC).", "Together these used 137 vCPU-hours."]}}